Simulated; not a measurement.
{"formula": "YScW4", "space_group": "F-43m", "property": "relaxed structure and formation energy", "method": {"name": "r²SCAN", "program": "our DFT code", "known_error": "On alloys and other crystals with few anions or none in our tests, it missed measured formation enthalpies by 0.05 eV per atom and volumes by 1.5% on average. Its competing phases and elements may have used any of our builds. Put on one zero, their energies agreed within 0.13 meV per atom in nine of ten, but about one magnetic run in fifty ended in another state."}, "notes": ["A learned potential took the relaxation's first steps, and DFT finished it. No distortion of lower symmetry was looked for, except any that an order of spins or orbitals brings, so the crystal may be unstable against one.", "The values with spin–orbit coupling rest on a further run, with no atom moved. All the others leave it out. In our tests on six compounds, our DFT code and VASP differed by 0.01 eV per atom on average in the coupling's effect on the formation energy.", "The hull is built from a list of measured and predicted phases of these elements, in the same method. Most of those were relaxed by a learned potential and then loosely by DFT, which in a few left the potential's cell as it was.", "In our tests the cohesive energies of 22 transition metals missed by 0.4 eV per atom on average, and a compound carries its elements' errors in proportion.", "The states at the Fermi level are averaged over about 0.1 eV.", "Our list of phases has no other structure of this formula, so none was compared."], "structure": {"cell": {"a": 7.719}, "sites": [["Y", "4a", 0, 0, 0], ["Sc", "4c", 0.25, 0.25, 0.25], ["W", "16e", 0.6251, 0.6251, 0.6251]], "relaxed_in": "r²SCAN", "before_relaxation": {"source": "a calculated one from the Alexandria database", "space_group": "F-43m", "cell": {"a": 7.743}, "sites": [["Y", "4a", 0, 0, 0], ["Sc", "4c", 0.25, 0.25, 0.25], ["W", "16e", 0.625, 0.625, 0.625]]}}, "values": {"formation_energy_eV_per_atom": 0.161, "energy_above_hull_meV_per_atom": 161, "cohesive_energy_eV_per_atom": 6.51, "band_gap_eV": 0.0, "states_at_fermi_level_per_eV_per_atom": 1.04, "unenhanced_sommerfeld_coefficient_mJ_per_K2_per_mol_of_atoms": 2.46, "density_g_per_cm3": 12.56, "volume_Å3_per_atom": 19.16, "magnetic_order": "none", "formation_energy_with_spin_orbit_eV_per_atom": 0.172, "band_gap_with_spin_orbit_eV": 0.0, "states_at_fermi_level_with_spin_orbit_per_eV_per_atom": 1.06, "dimensions_of_bonding": 3, "is_polar": false, "nearest_neighbours_Å": {"W–W": 2.73, "Sc–W": 3.2, "Y–W": 3.2}, "neighbours": {"Y": "12 W at 3.20 Å and 4 Sc at 3.34 Å", "Sc": "12 W at 3.20 Å and 4 Y at 3.34 Å", "W": "6 W at 2.73 Å, 3 Y at 3.20 Å and 3 Sc at 3.20 Å [icosahedron]"}, "lowest_mixture_of_other_formulas": [{"formula": "W", "share_of_atoms": 0.667}, {"formula": "Sc", "share_of_atoms": 0.167}, {"formula": "Y", "share_of_atoms": 0.167}], "energy_above_that_mixture_meV_per_atom": 161}, "notes_on_the_results": {"notes": ["The formation energy is relative to hcp Y (ferromagnetic in r²SCAN, unlike the real metal; the moments lower that metal by about 40 meV per Y atom), hcp Sc (ferromagnetic in r²SCAN, unlike the real metal; the moments lower that metal by about 40 meV per Sc atom) and bcc W.", "No lower state came from starting with parallel or opposed spins."]}, "run_times": {"relaxation_and_ground_state": ["The learned potential PET-MAD, first guess at the structure, which DFT may not use (6 atoms): 11 s on 4 vCPUs (AMD EPYC).", "Our DFT code, r²SCAN single point, 9 runs: from 7 s (6 atoms, 7×7×7 k-mesh, light settings) to 49 s (12 atoms, 216 k-points, spin-polarised, light settings) on 4 vCPUs (Intel Xeon), summing to 2.0 min.", "Our DFT code, r²SCAN single point (12 atoms, 256 k-points, spin-polarised, light settings): 19 s on 16 vCPUs (Intel Xeon).", "Our DFT code, r²SCAN relaxation (6 atoms, 7×7×7 k-mesh, 4 steps): 10 s on 4 vCPUs (Intel Xeon).", "Our DFT code, r²SCAN single point with band energies (6 atoms, 7×7×7 k-mesh, bands at 72 k-points): 12 s on 4 vCPUs (Intel Xeon).", "Our DFT code, r²SCAN single point with density of states (6 atoms, 6×6×6 k-mesh, 12×12×12 k-mesh for the density of states): 13 s on 4 vCPUs (Intel Xeon).", "Our DFT code, r²SCAN+SOC single point with density of states (6 atoms, 6×6×6 k-mesh, 12×12×12 k-mesh for the density of states): 12 s on 16 vCPUs (Intel Xeon).", "Together these used 19 vCPU-minutes."]}}